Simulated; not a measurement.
{"formula": "Y3Zn2Ga9", "space_group": "Immm", "property": "orbital make-up of the electronic states", "method": {"name": "r²SCAN, with Löwdin's projections of the states", "program": "our DFT code", "known_error": "In our tests on 61 crystals, our DFT code and VASP agreed within 0.05 eV on a centre and 1 point on a share nine times in ten, but another choice of orbitals often changes a share by 10 to 60% of itself, and typically moves a centre by 0.1 eV, or by 0.3 for an early metal's d and 0.7 for a metal's p."}, "notes": ["Our DFT code projects the states on free atoms' orbitals, made orthogonal by Löwdin's method, and our own script averages over energy, so counts and shares are approximate.", "A shell's centre is the mean energy of the middle 80% of its filled states, over all its element's atoms, and its marks are the means around their 10% and 90% points. Its count includes its share of the bonds, so a formally empty shell has one too.", "In our tests against measurement (in arXiv:1505.05245 and arXiv:2007.11150), r²SCAN put the d states of Zn and Cd 1.6 to 3.2 eV too high.", "Energies are from the Fermi level, and states are counted down to −17 eV. A shell may have gaps between its marks, so its centre is a mean and needn't be a level. Weight in a distant band can pull a mark far out, and the centre too.", "Densities of states are of both spins, and are converged to about 5%, except beside narrow peaks and in dips. Those at the Fermi level are averaged over about 0.1 eV, so beside a steep edge they take in its tail.", "The rest of the states lies in shells that aren't named, such as most elements' outer s, or in no orbital, as between the atoms. Most metals' empty p shells aren't projected on, so their neighbours' counts and shares take in part of that weight.", "The d shell of Y is wide enough to take in part of the neighbours' states, so its weight in the filled states and at the Fermi level can be too high."], "values": {"filled_shells": {"Y 4d": {"electrons_per_atom": 2.3, "centre_eV": -2.59, "lower_mark_eV": -7.5, "upper_mark_eV": -0.4}, "Zn 3d": {"electrons_per_atom": 9.9, "centre_eV": -7.99, "lower_mark_eV": -8.3, "upper_mark_eV": -7.6}, "Ga 4s": {"electrons_per_atom": 1.1, "centre_eV": -7.04, "lower_mark_eV": -10.4, "upper_mark_eV": -2.3}, "Ga 4p": {"electrons_per_atom": 2.3, "centre_eV": -3.87, "lower_mark_eV": -8.6, "upper_mark_eV": -1.1}}, "states_at_the_fermi_level_per_eV_per_atom": 0.23, "mean_states_per_eV_per_atom_in_ranges_from_the_fermi_level": {"−1.5 to 0 eV": 0.32, "−0.3 to 0 eV": 0.27, "0 to 0.3 eV": 0.22, "0 to 1.5 eV": 0.37}, "shares_at_the_fermi_level_percent": {"Ga 4p": 42, "Y 4d": 38, "Ga 4s": 11, "Zn 3d": 1, "the rest": 8}, "states_at_the_fermi_level_per_eV_per_atom_of_its_element": {"Y 4d": 0.4, "Zn 3d": 0.01, "Ga 4s": 0.039, "Ga 4p": 0.15}}, "structure": {"cell": {"a": 4.17, "b": 9.971, "c": 12.382}, "sites": [["Y", "2a", 0, 0, 0], ["Y", "4i", 0, 0, 0.3212], ["Zn", "4h", 0, 0.217, 0.5], ["Ga", "2d", 0.5, 0, 0.5], ["Ga", "8l", 0, 0.2745, 0.14], ["Ga", "8l", 0, 0.3743, 0.3373]], "relaxed_in": "r²SCAN", "starting_structure": "a calculated one from the Alexandria database"}, "ground_state": {"method": "r²SCAN", "program": "our DFT code", "energy_above_hull_meV_per_atom": 26, "magnetic_order": "none"}, "notes_on_the_results": {"notes": ["Within 1.5 eV of the Fermi level the density of states, per eV and atom and averaged over about 0.1 eV, is highest (0.52) at the upper end of that range. Within 1.5 eV of the Fermi level it is lowest (0.21) at +0.20 eV."]}, "run_times": {"this_property": ["Our DFT code, r²SCAN single point with density of states (14 atoms, 9×9×9 k-mesh, 17×17×17 k-mesh for the density of states): 2.0 min on 16 vCPUs (AMD EPYC)."]}}